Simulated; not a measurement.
{"formula": "LiVN2", "space_group": "Pna2_1", "property": "refractive index and optical absorption", "method": {"name": "r²SCAN by independent particles, moved to HSE06's gap, without excitons, local fields, phonons or spin–orbit coupling", "program": "dft", "known_error": "In our tests on 54 crystals with direct gaps over 1.2 eV, it missed the refractive index measured below the gap by 3% on average, while Abbe numbers were about a quarter too high, and absorption near the edge was often only half the measured."}, "notes": ["The onsets share the error of HSE06's gap. In our tests on 150 semiconductors to which it gave 1 to 4 eV, HSE06 missed the measured gap by 0.3 eV on average, and was up to about 1 eV too narrow in ionic ones.", "Coordinates of k are in the reciprocal axes of the conventional cell.", "The remaining notes are on the crystal's structure and ground state.", "The gap in r²SCAN is typically 20 to 30% too narrow, by our tests."], "structure": {"cell": {"a": 5.417, "b": 6.589, "c": 5.018}, "sites": [["Li", "4a", 0.0819, 0.123, 0], ["V", "4a", 0.0744, 0.6254, 0.0134], ["N", "4a", 0.0543, 0.5997, 0.3677], ["N", "4a", 0.1047, 0.154, 0.4246]], "relaxed_in": "r²SCAN", "starting_structure": "a calculated one from the Materials Project"}, "values": {"refractive_index_at_long_wavelengths": 2.84, "electronic_permittivity": 8.07, "refractive_index_at_589_nm": 3.24, "refractive_index_at_589_nm_by_polarisation": {"along a": 3.35, "along b": 3.15, "along c": 3.22}, "birefringence_at_long_wavelengths": 0.175, "birefringence_at_589_nm": 0.199, "abbe_number": null, "onset_of_direct_absorption_at_1_per_μm_eV": 2.69, "onset_above_band_gap_eV": 0.4, "onset_of_direct_absorption_at_10_per_μm_eV": 2.74, "direct_absorption_at_589_nm_per_μm": 0, "efficiency_of_an_ideal_solar_cell_0.5_μm_thick_by_direct_absorption_percent": 7.4}, "ground_state": {"method": "r²SCAN", "program": "dft", "energy_above_hull_meV_per_atom": 0, "magnetic_order": "none"}, "notes_on_the_results": {"notes": ["Every transition is moved up by 0.72 eV, which makes the least direct gap 2.69 eV, as in HSE06. The band gap in HSE06 is 2.28 eV, and without phonons nothing is absorbed between the two.", "The transition across r²SCAN's least direct gap, at a point near k = (0.2, 0, 0), is weak: its Kane energy 2|p|²/m is 0.57 eV, as a mean over polarisations (0.00 along a, 1.7 along b and 0.00 along c). The first transition at that point whose mean Kane energy is 1 eV or more lies 0.96 eV higher. But absorption is strong just above that gap, so the transition across the least direct gap doesn't describe the edge.", "The polarisations' onsets lie close together: their spread, from where one reaches 1 per μm to where all do, is 0.05 eV.", "Up to 10 eV, the mean ε₂, smoothed by 0.1 eV, has peaks of 13 at 3.5 eV and 7.4 at 6.4 eV.", "The mean index rises by 0.5540 from 656 to 486 nm, for an Abbe number of 4.1, which doesn't count, since the crystal absorbs at or near those wavelengths.", "Sunlight (AM1.5G) offers 9.2 mA/cm² above the band gap of 2.28 eV, of which a film 500 nm thick on a mirror, with no reflection at its front, absorbs 4.1 by direct transitions. With only the radiative loss of a perfect absorber with that gap, a film's efficiency would be 7.4%. With so indirect a gap a real film also absorbs with a phonon's help, as silicon does, and could be far more efficient."]}, "run_times": {"this_property": ["HSE06 single point with band energies (16 atoms, 54 k-points, bands at 11 k-points): 46 s on 16 vCPUs (Intel Xeon).", "r²SCAN single point with independent-particle optics (16 atoms, 96 k-points, 48-point k-mesh for the optics, 115 bands, k·p interpolation between the k-points): 48 s on 4 vCPUs (Intel Xeon).", "r²SCAN single point with independent-particle optics (16 atoms, 96 k-points, 1 k-point for the optics, 42 empty bands): 20 s on 4 vCPUs (AMD EPYC).", "Together these used 17 vCPU-minutes."]}}